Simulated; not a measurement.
{"formula": "SrCaSe2", "space_group": "P4/nmm", "property": "point defect", "of": {"defect": "Li on Ca's site"}, "method": {"name": "r²SCAN+rVV10 supercell at one k-point, searched from several starting structures in PBEsol, corrected for its size, and set against HSE06's band edges", "program": "VASP 6.6.1, with our DFT code for the band edges and the permittivity, and pydefect 0.10.1 for the correction", "known_error": "Twenty-four acceptors' levels were 0.26 eV from measured ones on average, and mostly too deep, and localised holes were up to 0.8 eV too deep; formation energies were 0.5 eV off for Schottky and Frenkel pairs, nearly all in halides, and a like calculation of neutral oxygen vacancies was 0.8 eV off."}, "notes": ["Charges from +3 to −1 were calculated, in a supercell of 48 atoms whose images lie 9.6 Å apart. There, at one mean-value k-point, away from Γ, VASP relaxed 18 defect structures with PBEsol, and then, with r²SCAN+rVV10, the best at each charge that the defect held. A relaxation stops, often at its first step in the second functional, once it is predicted to gain under 4 meV more in the first or 8 meV in the second, and that gain is counted. One that runs out of steps may have up to 50 meV left. The size correction (after Kumagai and Oba) uses a static permittivity of 10.7 to 11.3 by axis.", "The remaining notes are on the crystal's structure and ground state.", "The gap in r²SCAN+rVV10 is typically 20 to 30% too narrow, by our tests."], "caution": "Some of these results are doubtful; see the notes after them.", "values": {"host_band_gap_eV": 2.99, "stable_charges": [0, -1], "further_charges_may_be_stable": true, "transition_levels": [{"charges": "0/-1", "above_valence_band_eV": 0.49, "below_conduction_band_eV": 2.51, "kind": "hole localised at the defect"}], "formation_energy_with_fermi_level_at_valence_band_top_eV": {"+2": 1.46, "+1": 1.4, "0": 1.17, "-1": 1.65}, "formation_energy_with_fermi_level_in_mid_gap_eV": 0.16, "growth_for_these_energies": {"favours_the_defect": "most", "chemical_potentials_from_elements_at_0_K_eV": {"Li": -2.13, "Ca": -4.67}, "in_equilibrium_with": ["the phases into which the crystal would decompose, in its place", "elemental Se", "solid CaSe from the Materials Project", "solid Li₂Se from the Materials Project"]}, "unpaired_electrons": {"0": 1, "-1": 0}, "capture_of_a_carrier": {"charge_before": 0, "captures": "electron", "zero_phonon_line_eV": 2.51, "relaxation_energy_eV": 0.48, "mean_phonon_energy_meV": 24, "huang_rhys_factor": 20.4, "classical_barrier_to_nonradiative_capture_eV": 2.11, "emission_peak_if_radiative_eV": 2.02, "emission_width_at_300_K_eV": 0.39}}, "structure": {"origin_choice": 2, "cell": {"a": 4.31, "c": 12.135}, "sites": [["Sr", "2c", 0.25, 0.25, 0.1284], ["Ca", "2c", 0.25, 0.25, 0.6216], ["Se", "2c", 0.25, 0.25, 0.3809], ["Se", "2c", 0.25, 0.25, 0.8688]], "relaxed_in": "r²SCAN+rVV10", "starting_structure": "a calculated one from the Open Quantum Materials Database"}, "ground_state": {"method": "r²SCAN+rVV10", "program": "our DFT code", "energy_above_hull_meV_per_atom": 20, "magnetic_order": "none"}, "notes_on_the_results": {"notes": ["Aligned by the mean electrostatic potential, HSE06's valence-band top lies 0.30 eV below r²SCAN+rVV10's, and its conduction-band bottom 0.19 eV above r²SCAN+rVV10's, whose gap is 2.50 eV with the supercell's settings. Unless it is said below, a deep level stays put while those edges move, so its depth changes by that edge's shift.", "At the level (0/−1) the hole is localised on a single Se (one with 4 Ca, 1 Li and 1 Sr neighbours). Its energy is taken from the orbital that it empties, in the distorted cell with that orbital filled, since r²SCAN would spread it out, and moves with the valence-band top from r²SCAN to HSE06. It isn't known whether the defect can turn positive, since no starting structure put a second hole into the first one's distortion.", "At a charge of −1, it has 6 Se at 2.77 to 3.26 Å, where Ca had 6 Se at 2.92 to 3.05 Å. At a charge of 0 the defect has the localised hole. 60% of its orbital is on one Se. The Se's 4 bonds to Ca, of 2.89 to 3.03 Å, lengthen by between 0.06 and 0.20 Å, its bond to Li, of 3.01 Å, lengthens by 0.46 Å, and its bond to Sr, of 3.04 Å, lengthens by 0.08 Å.", "At a charge of +1 it or the atoms near it can rearrange, but the best such structure that was found misses being stable by 0.23 eV where it comes nearest: it has 5 Se at 2.69 to 3.04 Å, where Ca had 6 Se at 2.92 to 3.05 Å (of which 1 Se is now 3.35 Å away), and lies 0.6 Å off the site, and 2 Se atoms have moved 0.9 Å towards the defect's site, and two Se have formed a bond of 2.44 Å.", "These energies put the crystal 20 meV per atom above its competing phases of other formulas, which is within the functional's error, so it is taken as level with them, which narrows the chemical potentials' range or fixes them.", "At a charge of 0 the defect can capture an electron from the conduction-band bottom, which frees 2.51 eV. The atoms then move, by 2.6 amu^½ Å in mass-weighted distance, and give 0.48 eV to phonons, so the emission peaks at 2.02 eV. Of that relaxation, 0.19 eV is the correction for the cell's size, mostly for the ions' polarisation beyond it. The motion and its forces are only those within the cell. By the forces that set off that motion, the phonons' mean energy is 24 meV, and so the Huang–Rhys factor is 20. That makes the band 0.25 eV wide at half its height in the cold, and 0.39 eV at 300 K. The two states' parabolas cross 2.1 eV up, which is the classical barrier to capture without light. Any error in HSE06's gap passes into these energies. Stiff modes rule the phonons' mean energy, so the Huang–Rhys factor is a lower bound. In our tests in GaN, this method's emission peaks were 0.15 to 0.9 eV too low.", "With the Fermi level less than 1.34 eV below the conduction-band bottom its energy is below zero, so it would form until it had pushed the Fermi level back.", "Only the nearest neighbours are listed, so longer bonds may be left out. HSE06 often makes so wide a gap too narrow, by a few tenths of an eV or, in the widest, by over 2 eV, so levels may lie further from one edge or both than is given, and one just inside the true gap may be missed. The edges' error also passes into the formation energies of charged states, and of those with a shallow or localised carrier.", "The remaining notes are on the crystal's structure and ground state.", "Another structure of this formula, one from Alexandria in space group R-3m, lies 10 meV per atom below the crystal."]}, "run_times": {"this_property": ["Our DFT code, r²SCAN single point, 2 runs (8 atoms): 6 s (50 k-points) and 8 s (243 k-points) on 4 vCPUs (AMD EPYC).", "Our DFT code, r²SCAN single point with band energies, 4 runs (8 atoms): from 6 s (50 k-points, bands at 5 k-points) to 13 s (50 k-points, bands at 40 k-points) on 4 vCPUs (AMD EPYC), summing to 35 s.", "Our DFT code, HSE06 single point with band energies (8 atoms, 50 k-points, bands at 2 k-points): 43 s on 16 vCPUs (AMD EPYC).", "Our DFT code, r²SCAN DFPT Γ-point phonons, permittivity and Born charges with their ground state (8 atoms, 100 k-points, further k-points of its own for the field's response): 31 s on 16 vCPUs (AMD EPYC).", "pydefect, finite-size charge corrections, 31 runs: 2 to 6 s each on 4 vCPUs, summing to 91 s.", "Its runs, timed or not, include those on the perfect crystal, and any on an element, but not those behind its hull of competing phases."]}}